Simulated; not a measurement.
{"formula": "Ag4AuF5", "space_group": "Immm", "property": "plasma frequency and Fermi velocity", "method": {"name": "r²SCAN", "program": "The DFT code and BoltzTraP2 26.3.1", "known_error": "In our tests on 28 metals, its plasma frequencies missed the measured ones by 13% in the median and were mostly too high, most of all in the magnets Fe and FeSn, at 1.7 and 2.6 times the measured."}, "notes": ["BoltzTraP2 interpolated the bands from 554 irreducible k-points. The sums over the Fermi surface are at 300 K, without spin–orbit coupling. The plasma frequency is Drude's, unscreened. All electrons are taken to have one mean free path λ, which isn't calculated. Correlations that make electrons heavier are left out.", "These are the figures of the magnetic order that is given, and can change much with that order.", "The remaining notes are on the crystal's structure and ground state.", "Without a U, r²SCAN can turn an insulating oxide or halide with moments into a metal.", "r²SCAN can give a metal moments that are too large, or that the real one lacks, and can choose the wrong order."], "caution": "Some of these results are doubtful; see the notes after them.", "values": {"plasma_frequency_eV": 0.29, "rms_fermi_velocity_1e5_m_per_s": 1.01, "resistivity_times_mean_free_path_1e-16_ohm_m2": 634, "lowest_plasma_frequency_eV": 0.29, "highest_plasma_frequency_eV": 0.3, "resistivity_times_mean_free_path_along_best_axis_1e-16_ohm_m2": 607, "resistivity_times_mean_free_path_along_worst_axis_1e-16_ohm_m2": 691}, "structure": {"cell": {"a": 3.292, "b": 7.385, "c": 12.842}, "sites": [["Ag", "4g", 0, 0.2199, 0], ["Ag", "4i", 0, 0, 0.2773], ["Au", "2c", 0.5, 0.5, 0], ["F", "2b", 0, 0.5, 0.5], ["F", "8l", 0, 0.2486, 0.162]], "relaxed_in": "r²SCAN", "starting_structure": "a calculated one from the Alexandria database"}, "ground_state": {"method": "r²SCAN", "program": "dft", "energy_above_hull_meV_per_atom": 119, "magnetic_order": "antiferromagnetic"}, "notes_on_the_results": {"notes": ["The plasma frequency is 0.30 eV along a, 0.29 along c and 0.29 along b, with a root mean square of 0.29. On their own k-mesh, these sums have 0.050 states per eV and atom at the Fermi level.", "The resistivity times λ is 607 × 10⁻¹⁶ Ω m² along a, 610 along b and 691 along c, with a harmonic mean of 634.", "In this method it has few carriers, whose number rests on a slight overlap of the bands, so these figures are only rough."]}, "run_times": {"this_property": ["r²SCAN single point with band energies, 6 runs (20 atoms, 320 k-points, spin-polarised): from 37 s (bands at 76 k-points) to 1.7 min (bands at 320 k-points) on 16 vCPUs (AMD EPYC), summing to 7.0 min.", "BoltzTraP2, band interpolation and Boltzmann transport, 3 runs (20 atoms, 10 bands): from 4 s (76 irreducible k-points) to 5 s (554 irreducible k-points) on 4 vCPUs (AMD EPYC), summing to 13 s.", "Together these used 1.9 vCPU-hours."]}}